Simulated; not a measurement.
{"formula": "Rb2C2O4", "space_group": "Pbam", "property": "lattice thermal conductivity", "of": {"temperature_K": 600}, "method": {"name": "the phonons' Boltzmann equation with three-phonon, four-phonon and isotope scattering, and wave-like tunnelling between branches, on forces from r²SCAN", "program": "The DFT code, phono3py 4.13 and FourPhonon 1.3, with our own scripts for the force constants", "known_error": "In our tests near 300 K, some in PBEsol, crystals that were too anharmonic for this method or had imaginary modes came out at 0.3 to 4 times the measured value."}, "notes": ["The crystal is taken as perfectly ordered, and any mixing of its elements on one kind of site, as in a solid solution, would usually lower the conductivity, and greatly if their masses differ widely.", "An element's sites are numbered in the order in which the structure lists them.", "Wavevectors q are in the reciprocal axes of the conventional cell.", "The remaining notes are on the crystal's structure and ground state.", "The gap in r²SCAN is typically 20 to 30% too narrow, by our tests."], "caution": "Some of these results are doubtful; see the notes after them.", "values": {"conductivity_W_per_m_K": null}, "structure": {"cell": {"a": 6.307, "b": 11.304, "c": 3.601}, "sites": [["Rb", "4g", 0.0957, 0.1514, 0], ["C", "4h", 0.0682, 0.4411, 0.5], ["O", "4h", 0.0325, 0.6549, 0.5], ["O", "4h", 0.2338, 0.9524, 0.5]], "relaxed_in": "r²SCAN", "starting_structure": "a calculated one from the Materials Project"}, "ground_state": {"method": "r²SCAN", "program": "dft", "energy_above_hull_meV_per_atom": 29, "magnetic_order": "none"}, "notes_on_the_results": {"notes": ["The conductivity isn't settled, since at 600 K the calculated widths of its phonons are on average 42.9% of their frequencies, counting none as over 100%, and we trust this perturbation theory only up to 8%. Without four-phonon scattering, whose calculated rates are unsure once they are so high, the mean width would be 8.5%. The fitted force constants give no imaginary phonon.", "The solution itself came to 0.66 W/(m K), as a mean over directions. That and the figures below may be far off, and count as no values. In our tests, crystals that were too anharmonic mostly came out at 0.4 to 0.9 times their measured conductivities, but CuI at 4 times. The force constants were fitted to the forces in 86 randomly displaced supercells, with Born charges found by perturbation theory with r²SCAN.", "By direction, the solution came to 0.94 W/(m K) along a, 0.76 along b and 0.28 along c.", "The heat capacity is 2.18 MJ/(m³ K). In displacements as large as classical thermal motion's, the cubic forces are 21% of the harmonic ones. The strongest bonds set that figure, which says little of a loosely held atom. Over all the modes, most of which carry little heat, the phonons' widths are on average 42.9% of their frequencies, and would be 8.5% without four-phonon scattering. Four-phonon collisions make 63% of the scattering of those that carry the heat.", "Half of the heat is carried by phonons below 42 cm⁻¹, and nine tenths below 118, in a spectrum that reaches 1706 and whose widest gap runs from 866 to 1312. Half is carried by free paths of over 1.1 nm, in modes that hold 0.96% of the heat capacity. Half is carried by phonons that are faster than 2.2 km/s, and half by those that live longer than 0.57 ps. These medians follow whichever modes still carry the heat, so more scattering can raise them. Those figures are of the mean over directions. In the worst one, half of the heat is carried by modes that hold 0.95% of the heat capacity, and the carriers' velocities have a median component that way of 1.7 km/s, and their lifetimes a median of 0.41 ps. In the best, those are 0.29%, 1.8 km/s and 0.70 ps.", "By frequency, in steps of 20 cm⁻¹ from zero, the shares of the heat are 14, 32, 20, 14, 8, 3, 2, 2 and 1%, with 4% above 180. By branch, counted from the lowest at each wavevector, the first 6 carry 11, 30, 14, 10, 4 and 2%, and the other 42 together 29%.", "These are the 8 modes with the largest shares of the heat on this mesh of 455 wavevectors, each with its number of equivalent wavevectors, its frequency, speed and lifetime, and their joint share: branch 2 at q = (0, 1/5, 0), ×2, 15 cm⁻¹, 2.4 km/s, 14 ps, 6.5%; branch 2 at q = (1/7, 0, 1/13), ×4, 25 cm⁻¹, 2.5 km/s, 5.0 ps, 5.5%; branch 2 at q = (1/7, 0, 0), ×2, 19 cm⁻¹, 2.5 km/s, 7.6 ps, 5.2%; branch 3 at q = (0, 0, 1/13), ×2, 26 cm⁻¹, 3.6 km/s, 2.7 ps, 3.8%; branch 4 at q = (1/7, 1/5, 0), ×4, 42 cm⁻¹, 4.1 km/s, 1.0 ps, 3.2%; branch 2 at q = (1/7, 1/5, 1/13), ×8, 27 cm⁻¹, 2.7 km/s, 1.3 ps, 2.9%; branch 3 at q = (0, 2/5, 0), ×2, 28 cm⁻¹, 2.3 km/s, 4.4 ps, 1.6%; branch 2 at q = (1/7, 0, 2/13), ×4, 34 cm⁻¹, 2.5 km/s, 1.5 ps, 1.3%. The modes nearest Γ also stand for the longer waves that the mesh misses, so their shares, and those of the lowest frequencies, depend on the mesh. The four-phonon rates are sampled at random, so the lifetime and share of a mode that is scattered mostly that way can be far off.", "It would be 97% higher without four-phonon scattering, the same with one isotope of each element, and the same by relaxation times, which treat every collision as resisting the flow. Tunnelling between modes gives 80% of it, or 0.53 W/(m K), which is left out of the shares of the heat above. Our own correction for the longest sound waves, which phono3py's mesh samples poorly, gives 3% of the conductivity. In grains of 100 nm, whose walls scatter every phonon, it is 0.65 W/(m K), or 98% as much. That includes 0.53 W/(m K) of tunnelling, which was calculated again with the walls' scattering added to the modes' widths. Of the heat in those grains, tunnelling aside, half is carried below 45 cm⁻¹ and nine tenths below 122, and the lowest three branches carry 52%. With tunnelling, the conductivity within such a grain is 0.93 W/(m K) along a, 0.75 along b and 0.27 along c. Tunnelling isn't calculated again for the mean values without four-phonon scattering and with one isotope of each element, but is held at 0.53 W/(m K).", "By the fitted force constants, the lowest optical mode at Γ is 39 cm⁻¹, moving the atoms mostly along c, with 80% of its kinetic energy on Rb and 19% on O (19% on O1); and the lowest mode of the waves that double the cell, at q = (0, 1/2, 0), is 20 cm⁻¹, moving the atoms mostly along c, with 68% of its kinetic energy on Rb and 25% on O (13% on O2 and 12% on O1). Under 40 cm⁻¹ the fit can be off by tens of cm⁻¹, and can hide a weak instability. A mode can be low because its atoms are heavy, so these shares needn't show which atom is held most loosely.", "At 600 K its phonons are strongly damped. Heat then also shifts their frequencies, which is left out, and can change the value by a third or more. The widths and the four-phonon share may be too high, and the conductivity too low, since the crystal has stiff bonds, with phonons up to 1706 cm⁻¹, and where such bonds swing, as in a molecular ion, this method can overstate four-phonon scattering.", "A separate calculation of its harmonic spectrum, by frozen waves, found no imaginary mode at its own wavevectors."]}, "run_times": {"this_property": ["Drawing of randomly displaced supercells: 2 s on 4 vCPUs (AMD EPYC).", "r²SCAN single point, 90 runs: from 7 s (64 atoms, 2 k-points) to 98 s (80 atoms, 4 k-points) on 4 vCPUs, summing to 32 min.", "r²SCAN DFPT permittivity and Born charges with their ground state (16 atoms, 36 k-points, further k-points of its own for the field's response): 26 s on 4 vCPUs (Intel Xeon 6975P-C).", "phono3py and FourPhonon, phonon Boltzmann transport with three-phonon scattering and randomly sampled four-phonon processes, after a fit of force constants to given forces (16 atoms, 455 three-phonon q-points): 4.5 min on 16 vCPUs (AMD EPYC).", "Together these used 3.4 vCPU-hours."]}}